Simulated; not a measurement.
{"formula": "CsIn3Cl8", "space_group": "P-3m1", "property": "refractive index and optical absorption", "method": {"name": "r²SCAN+rVV10 by independent particles, moved to HSE06's gap, without excitons, local fields, phonons or spin–orbit coupling", "program": "dft", "known_error": "In our tests on 54 crystals with direct gaps over 1.2 eV, it missed the refractive index measured below the gap by 3% on average, while Abbe numbers were about a quarter too high, and absorption near the edge was often only half the measured."}, "notes": ["The onsets share the error of HSE06's gap. In our tests on 31 oxides and halides of Zn, Cd, Ga, In, Ge, Sn or Sb, HSE06's gap was nearly always narrower than the measured one, by 0.55 eV on average.", "The remaining notes are on the crystal's structure and ground state.", "The gap of a halide in r²SCAN+rVV10 is typically 25 to 35% too narrow, by our tests."], "values": {"refractive_index_at_long_wavelengths": 1.65, "electronic_permittivity": 2.73, "refractive_index_at_589_nm": 1.7, "refractive_index_at_589_nm_by_polarisation": {"across c": 1.68, "along c": 1.75}, "birefringence_at_long_wavelengths": 0.057, "birefringence_at_589_nm": 0.071, "abbe_number": 18, "onset_of_direct_absorption_at_1_per_μm_eV": 3.72, "onset_above_band_gap_eV": 0.27, "onset_of_direct_absorption_at_10_per_μm_eV": 4.06, "direct_absorption_at_589_nm_per_μm": 0, "efficiency_of_an_ideal_solar_cell_0.5_μm_thick_by_direct_absorption_percent": 0.5}, "structure": {"cell": {"a": 7.48, "c": 10.205}, "sites": [["Cs", "1a", 0, 0, 0], ["In", "1b", 0, 0, 0.5], ["In", "2d", "1/3", "2/3", 0.1919], ["Cl", "2d", "1/3", "2/3", 0.9604], ["Cl", "6i", 0.1618, 0.8382, 0.2747]], "relaxed_in": "r²SCAN+rVV10", "starting_structure": "a calculated one from the Alexandria database"}, "ground_state": {"method": "r²SCAN+rVV10", "program": "dft", "energy_above_hull_meV_per_atom": 122, "magnetic_order": "none"}, "notes_on_the_results": {"notes": ["Every transition is moved up by 0.57 eV, which makes the least direct gap 3.71 eV, as in HSE06. The band gap in HSE06 is 3.45 eV, and without phonons nothing is absorbed between the two.", "The transition across r²SCAN+rVV10's least direct gap, at A, is allowed: its Kane energy 2|p|²/m is 2.05 eV, as a mean over polarisations (0.00 across c and 6.1 along c).", "Some polarisation reaches 1 per μm at 3.71 eV, and at 4.13 eV all of them do, a spread of 0.43 eV. By axis, it is first reached at 4.13 eV across c and 3.71 eV along c.", "Up to 11 eV, the mean ε₂, smoothed by 0.1 eV, has 6 peaks, of which the lowest in energy and the most prominent are 2.3 at 4.3 eV, 2.7 at 5.8 eV, 2.3 at 7.3 eV and 2.6 at 9.5 eV."]}, "run_times": {"this_property": ["HSE06 single point with band energies (12 atoms, 18 k-points, bands at 2 k-points): 22 s on 16 vCPUs (Intel Xeon).", "r²SCAN+rVV10 single point with independent-particle optics (12 atoms, 36 k-points, 135 bands, k·p interpolation between the k-points): 45 s on 4 vCPUs (Intel Xeon).", "r²SCAN+rVV10 single point with independent-particle optics (12 atoms, 36 k-points, 1 k-point for the optics, 32 empty bands): 32 s on 4 vCPUs (Intel Xeon).", "Together these used 11 vCPU-minutes."]}}